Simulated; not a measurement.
{"formula": "HgH2S", "space_group": "C2/m", "property": "Bader charges", "method": {"name": "r²SCAN+rVV10, with Bader's analysis of the density", "program": "our DFT code", "known_error": "In our tests on over 100 crystals, our DFT code's and VASP's mean charges of an element differed by 0.01 e in the median, and by about 0.3 e at most, in perchlorates, where our DFT code's match a calculation with all the electrons."}, "notes": ["A Bader charge is not an oxidation state: in a salt it's usually smaller, and in an alloy it also counts how the atoms share the space.", "Our own script averages the atoms' charges, and gives any maximum of the density on a bond between two like atoms of a non-metal or metalloid to those atoms.", "The values leave out spin–orbit coupling.", "The remaining notes are on the crystal's structure and ground state.", "The gap in r²SCAN+rVV10 is typically 20 to 30% too narrow, by our tests.", "With spin–orbit coupling a gap in r²SCAN+rVV10 is usually too narrow, so it needn't be nearer the real one than the gap without."], "structure": {"cell": {"a": 5.681, "b": 5.32, "c": 9.769, "beta": 91.18}, "sites": [["Hg", "4i", 0.2493, 0, 0.4149], ["H", "4i", 0.0884, 0, 0.7966], ["H", "4i", 0.2274, 0, 0.9804], ["S", "4i", 0.3082, 0, 0.8515]], "relaxed_in": "r²SCAN+rVV10", "starting_structure": "a calculated one from the Alexandria database"}, "values": {"mean_charges_e": {"Hg": 0.01, "H": 0.01, "S": -0.03}, "mean_basin_volumes_Å3": {"Hg": 32.6, "H": 6.5, "S": 28.3}}, "ground_state": {"method": "r²SCAN+rVV10", "program": "our DFT code", "energy_above_hull_meV_per_atom": 73, "magnetic_order": "none"}, "notes_on_the_results": {"notes": ["The remaining notes are on the crystal's structure and ground state.", "The crystal's relaxation began in space group P-1 with 8 atoms in the primitive cell, and ended within 0.03 Å of the higher symmetry of space group C2/m."]}, "run_times": {"this_property": ["Our DFT code, r²SCAN+rVV10 single point with Bader charges (8 atoms, 256 k-points): 8 s on 16 vCPUs (Intel Xeon)."]}}